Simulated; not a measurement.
{"formula": "MgMn2AuN", "space_group": "P4/mmm", "property": "optical response and colour of a metal", "method": {"name": "r²SCAN", "program": "dft", "known_error": "In our tests on 21 metals, its reflectance near 633 nm missed the measured one by 4 percentage points in the median, but by 19 to 28 in copper, TiN and AuAl₂, and in an earlier test by 38 in VN."}, "notes": ["The spectrum is that of independent particles, without local fields or spin–orbit coupling. The free electrons' damping isn't calculated, but taken as 0.1 eV. The transitions between bands are smeared by 0.1 eV, and their lifetimes, which would smooth peaks and dips, are left out.", "A reflectance is a flat surface's at normal incidence, and the colour is that of its mirror reflection in daylight. They and ε are means over polarisations. The film is free-standing and has that mean ε, and the sunlight is AM1.5G. The sphere is far smaller than the wavelength, and a value for a range is a mean over photon energy.", "r²SCAN puts the filled d bands of Au too high, so any transitions from them begin too low, in a true metal by some tenths of an eV. These are the figures of the magnetic order that is given, and can change much with that order. The plasma energy and colour can be far off if the moments are false.", "The lowest plasmon is taken as the first energy at which ε₁ rises through zero with an ε₂ under 2, or under 5 if that zero is sharp. The strongest peak of energy loss can lie far higher. Over 8 eV ε₁ often grazes zero, so the plasmon can be many eV wide, and another zero could have counted. Its energy hasn't been tested against measurement.", "The remaining notes are on the crystal's structure and ground state.", "r²SCAN can give a metal moments that are too large, or that the real one lacks, and can choose the wrong order.", "r²SCAN's large moments on Mn made several metals' volumes over 5% too large in our tests."], "structure": {"cell": {"a": 4.015, "c": 4.28}, "sites": [["Mg", "1a", 0, 0, 0], ["Mn", "2e", 0, 0.5, 0.5], ["Au", "1c", 0.5, 0.5, 0], ["N", "1b", 0, 0, 0.5]], "relaxed_in": "r²SCAN", "starting_structure": "a calculated one from the Alexandria database"}, "values": {"unscreened_plasma_energy_of_free_electrons_eV": 5.24, "least_unscreened_plasma_energy_over_polarisations_eV": 4.98, "polarisation_of_plasmon_and_onset": "along c", "lowest_plasmon_eV": 8.91, "interband_onset_eV": null, "reflectance_percent": {"450 nm": 42, "550 nm": 45, "633 nm": 46, "650 nm": 46}, "permittivity_at_633_nm": {"ε1": -0.27, "ε2": 12}, "interband_ε2": {"0.5 eV": 33, "0.75 eV": 27, "1 eV": 20, "1.25 eV": 10, "1.5 eV": 9.7, "2 eV": 12, "3 eV": 10, "5 eV": 6.2}, "plasmonic_quality_−ε1/ε2_at_633_nm": 0.02, "colour_CIELAB": {"L*": 73, "a*": 0, "b*": 3, "C*": 3}, "sunlight_absorbed_by_an_opaque_piece_percent": 44, "daylight_through_a_10_nm_film_percent": 37, "width_of_hyperbolic_range_eV": 0.0, "absorption_of_a_small_sphere_in_water_um2_per_um3": {"400 to 700 nm": 21, "700 to 1350 nm": 9.7}, "mean_interband_ε2_from_800_to_2500_nm": 19}, "ground_state": {"method": "r²SCAN", "program": "dft", "energy_above_hull_meV_per_atom": 29, "magnetic_order": "antiferromagnetic"}, "notes_on_the_results": {"notes": ["The free electrons' plasma energy is 5.24 eV (5.0 across c and 5.7 along c). The plasmon is given for light polarised along c, where the crystal conducts best. That polarisation's ε₁ first rises through zero at 2.99 eV, but with an ε₂ of 8.6 that is too damped to count as a plasmon. The lowest zero that is sharp, or has little loss, is the plasmon at 8.91 eV.", "Up to 8 eV, the mean ε₂ of the transitions between bands has a local peak of 12 at 1.9 eV. For light polarised along c, the ε₂ of the transitions between bands is already over 1 at 0.3 eV, the lowest energy that is looked at, so no onset is given. A clear window, in which it stays under 1 just above the plasmon, is looked for only where the plasmon lies under 5 eV.", "At 633 nm, by axis, ε is 2.1 + 11i across c and −5.1 + 15i along c. Depending on the polarisation, it reflects 40% across c and 57% along c, a contrast of 17 points.", "The absorption of a small sphere of it in water has no strong, clear peak between 0.5 and 5 eV, but rises to 72 μm² per μm³ by 5 eV. The sphere's plasmon needs ε₁ near −3.5 and a small ε₂.", "From 1.69 eV to 2.99 eV, ε₁ is negative for one polarisation and positive for another, and that is the widest of several such stretches. But to count as hyperbolic it has to be larger in size than ε₂ in both, and no such range is 0.05 eV wide. Within that stretch it comes nearest at 2.48 eV, where ε is 2.7 + 11i across c and −3.7 + 9.4i along c."]}, "run_times": {"this_property": ["r²SCAN single point with independent-particle optics (5 atoms, 1,152 k-points, 288-point k-mesh for the optics, 67 bands, k·p interpolation between the k-points, spin-polarised): 87 s on 4 vCPUs (Intel Xeon)."]}}